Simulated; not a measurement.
{"formula": "CaTi2O5", "space_group": "Pbam", "property": "point defect", "of": {"defect": "Cl on O's site", "site": ["O", "4f", 0, 0.5, 0.2871]}, "method": {"name": "r²SCAN supercell at one k-point, searched from several starting structures in PBEsol, relaxed in VASP, given its energies by single points in our DFT code, corrected for its size, and set against HSE06's band edges", "program": "VASP 6.6.1 for the supercells' structures, with our DFT code for their energies, our DFT code for the band edges and the permittivity, and pydefect 0.10.1 for the correction", "known_error": "Twenty donors' levels were 0.15 eV from measured ones on average, but the seven deeper than 0.1 eV were 0.4 off and the worst 1.4; formation energies were 0.5 eV off for Schottky and Frenkel pairs, nearly all in halides, and a like calculation of neutral oxygen vacancies was 0.8 eV off. All those tests but the oxygen vacancies' had VASP's energies for the supercells, and not our DFT code's. The cells weren't relaxed again in our DFT code, which would usually change the energies only slightly."}, "notes": ["Only the nearest neighbours are listed, so longer bonds may be left out. In such a compound of Ti, HSE06's gap may be too wide as well as too narrow, and the levels' depths err with it. The edges' error also passes into the formation energies of charged states, and of those with a shallow or localised carrier.", "The remaining notes are on the crystal's structure and ground state.", "In a wide-gap oxide of Ti, V, Nb, Ta, Mo or W, the gap in r²SCAN is typically 0 to 15% below the measured edge of absorption, by our tests."], "caution": "Some of these results are doubtful; see the notes after them.", "values": {"host_band_gap_eV": 4.29, "stable_charges": [1], "further_charges_may_be_stable": true, "transition_levels": [], "formation_energy_with_fermi_level_at_valence_band_top_eV": {"+1": -2.13}, "formation_energy_with_fermi_level_in_mid_gap_eV": 0.02, "growth_for_these_energies": {"favours_the_defect": "most", "chemical_potentials_from_elements_at_0_K_eV": {"Cl": -2.62, "O": -4.23}, "in_equilibrium_with": ["solid CaTiO₃ from the Materials Project", "solid CaCl₂ from the Materials Project", "solid Ti₄O₇ from the Materials Project"]}}, "structure": {"cell": {"a": 7.559, "b": 8.531, "c": 5.854}, "sites": [["Ca", "4g", 0.1362, 0.3353, 0], ["Ti", "4e", 0, 0, 0.2407], ["Ti", "4h", 0.1152, 0.6424, 0.5], ["O", "4f", 0, 0.5, 0.2871], ["O", "4g", 0.1566, 0.0564, 0], ["O", "4h", 0.1585, 0.0742, 0.5], ["O", "8i", 0.1046, 0.7946, 0.2606]], "relaxed_in": "r²SCAN", "starting_structure": "a guess, made by putting other elements into another crystal's structure, and relaxing or resizing it with learned potentials"}, "ground_state": {"method": "r²SCAN", "program": "our DFT code", "energy_above_hull_meV_per_atom": 0, "magnetic_order": "none"}, "notes_on_the_results": {"notes": ["Charges from +1 to −1 were calculated, in a supercell of 64 atoms whose images lie 9.6 Å apart. There, at one mean-value k-point, away from Γ, VASP relaxed eleven defect structures with PBEsol, and then, with r²SCAN, the best at each charge that the defect held. A relaxation stops, often at its first step in the second functional, once it is predicted to gain under 4 meV more in the first or 8 meV in the second, and that gain is counted. One that runs out of steps may have up to 50 meV left. The size correction (after Kumagai and Oba) uses a static permittivity of 15 to 44 by axis. Of three sites it is on the one that is lowest at a charge of +1, by 0.42 and 0.90 eV in PBEsol. Its other charges were started only there, and on another site its levels may differ. Of the four sites that O has, only three were calculated.", "Aligned by the mean electrostatic potential, HSE06's valence-band top lies 0.66 eV below r²SCAN's, and its conduction-band bottom 0.56 eV above r²SCAN's, whose gap is 3.07 eV with the supercell's settings. Unless it is said below, a deep level stays put while those edges move, so its depth changes by that edge's shift.", "The formation energies and levels are from single points in our DFT code with r²SCAN, at the same k-point, on the structures that VASP relaxed: the perfect cell's and the defect's at a charge of +1, and also as the trapped electron distorts it. The elements' energies are our DFT code's too, as the chemical potentials are. The structures, the spins, the orbitals that decide which states count and the relaxation that follows a capture are VASP's. So are r²SCAN's own gap and band edges above, and the energy by which the perfect crystal traps a carrier, which therefore compares only roughly with the energies here.", "It isn't known whether the defect can turn negative.", "At a charge of +1, it has 2 Ti at 2.40 Å, 2 Ca at 2.58 Å and 3 O at 2.71 to 2.80 Å, where O had 2 Ti at 1.95 Å, 2 Ca at 2.42 Å and 3 O at 2.49 to 2.64 Å, and lies 0.3 Å off the site. At a charge of 0 the defect has the localised electron. 44% of its orbital is on one Ti, with 33% in all on two more Ti nearby. The first Ti's 6 bonds to O, of 1.90 to 2.05 Å, lengthen by between 0.01 and 0.07 Å.", "The following capture's numbers are only for information, and aren't settled, since the energy of one of its two charges isn't. At a charge of 0 the defect can capture a hole from the valence-band top, which frees 3.78 eV. The atoms then move, by 0.8 amu^½ Å in mass-weighted distance, and give 0.56 eV to phonons, so the emission peaks at 3.22 eV. Of that relaxation, 0.31 eV is the correction for the cell's size, mostly for the ions' polarisation beyond it. The motion and its forces are only those within the cell. By the forces that set off that motion, the phonons' mean energy is 86 meV, and so the Huang–Rhys factor is 6.6. That makes the band 0.52 eV wide at half its height in the cold, and 0.53 eV at 300 K. The two states' parabolas cross 4.6 eV up, which is the classical barrier to capture without light. Any error in HSE06's gap passes into these energies.", "At a charge of −1 the extra electrons spread widely from each of the search's usual starting structures that settled in PBEsol, whose conduction band lies too low. So three distorted starting structures were relaxed again at a k-point where that band lies 0.25 eV higher. None gave a settled structure with those electrons localised in the gap. A DX centre isn't ruled out.", "An electron traps itself beside it by 0.52 eV, and in the perfect crystal by 0.43 eV, both by VASP, so the defect hardly binds it, and the energy and levels at a charge of 0 aren't counted.", "These numbers aren't settled, and are only for information. With the Fermi level at the valence-band top, the formation energy came out at 1.65 eV at a charge of 0. A localised carrier's energy is from an orbital of the distorted cell without it, and moves with its band edge from r²SCAN to HSE06. Counted from the valence-band top, the runs put the level (+1/0) at 3.78 eV.", "Cl₂ and O₂ are taken as no richer than at 1000 K and 1 bar, and all else is at 0 K. With the Fermi level less than 2.13 eV above the valence-band top its energy is below zero, so it would form until it had pushed the Fermi level back. The supercell's shape and volume were held, and the strain around this Cl reaches its images, so the formation energies may be too high or too low."]}, "run_times": {"this_property": ["Our DFT code, r²SCAN single point (32 atoms, 24 k-points): 18 s on 4 vCPUs (AMD EPYC).", "Our DFT code, HSE06 single point with band energies (32 atoms, 16 k-points, bands at 4 k-points): 3.1 min on 16 vCPUs (AMD EPYC).", "Our DFT code, r²SCAN single point with band energies (32 atoms, 54 k-points, bands at 4 k-points): 24 s on 4 vCPUs (AMD EPYC).", "Our DFT code, r²SCAN DFPT Γ-point phonons, permittivity and Born charges with their ground state (32 atoms, 24 k-points, further k-points of its own for the field's response): 92 s on 16 vCPUs (AMD EPYC).", "pydefect, finite-size charge corrections, 14 runs: 2 to 4 s each on 4 vCPUs, summing to 33 s.", "Our DFT code, r²SCAN single point, 3 runs (64 atoms, 1 k-point): from 18 s to 24 s (both of those: charged cell) on 4 vCPUs (Intel Xeon), summing to 60 s.", "Our DFT code, r²SCAN single point with band energies (32 atoms, 54 k-points, bands at 12 k-points): 58 s on 4 vCPUs (Intel Xeon).", "Its runs, timed or not, include those on the perfect crystal, and any on an element, but not those behind its hull of competing phases."]}}